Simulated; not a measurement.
{"property": "how strain changes a point defect's energies", "host": "bcc Ta", "formula": "Ta", "defect": "Sn on a site of Ta", "symbol": "Sn_Ta", "method": "Plane-wave PAW DFT in our DFT code, in a supercell of 128 sites with 6×6×6 k-points, Methfessel–Paxton smearing of 0.2 eV and the defect's own symmetry, at 0 K and without vibrations, dispersion or spin–orbit coupling. It started on that site and was rattled and relaxed, and no other site was searched. PBEsol relaxed the atoms to 0.005 eV/Å without strain, and to 0.01 at each strain of the series. r²SCAN and RPBE each moved the atoms again, without strain. Each method has its own lattice and elastic constants, and its cutoff's middle is 390 eV in PBEsol, 450 eV in r²SCAN and 390 eV in RPBE. Each relaxed cell was searched for lower electronic states of that symmetry. A strained one starts from the unstrained structure and magnetic order, so another form may come lower under strain. Dipoles come from the stress less the perfect supercell's, averaged over the defect's own symmetry.", "known_error": "On about 4×4×4 k-points the main method (PBEsol, or RPBE in Fe, Co and Ni) missed 63 measured volumes of solutes and vacancies in elemental metals by just over 25% of their mean size on average, with every clear sign right, which narrowly fails a mark that was set beforehand. It was worst in iron and for both vacancies that were checked, whose contractions came out about twice the measured ones. No compound was checked. The series' departures from straight lines depend on the k-mesh, and are unsure.", "definitions": "Strain and stress are positive in tension. The conventional cell's a lies along x and its b in the plane of x and y, and tensors are listed as xx, yy, zz, yz, xz and xy. The elastic dipole is minus the formation energy's slope in the strain, with the atoms' chemical potentials fixed. The relaxation volume is that energy's slope in the pressure, where 1 Å³ is 6.24 meV/GPa. It's the crystal's change of volume at a fixed number of sites. An atom's listed neighbours are only its nearest, and may leave out bonds that are over about a tenth longer. Under biaxial strain the crystal is a film on the named plane with a free face, and under uniaxial stress a bar along the named direction with free sides, both by linear elasticity.", "notes": [], "host_crystal": {"space_group": "Im-3m", "a_b_c_Å": {"PBEsol": [3.281, 3.281, 3.281], "r²SCAN": [3.304, 3.304, 3.304], "RPBE": [3.339, 3.339, 3.339]}, "volume_per_atom_Å3": {"PBEsol": 17.65, "r²SCAN": 18.04, "RPBE": 18.61}, "bulk_modulus_GPa": {"PBEsol": 206, "r²SCAN": 201, "RPBE": 186}, "elastic_constants_in_PBEsol_GPa": {"C11": 286, "C12": 166, "C44": 77}}, "structure_in_PBEsol": {"point_group_within_0.04_Å": "m-3m", "in_words": "One Sn has 8 Ta at 2.93 Å, and lies on a site of Ta, which in the perfect crystal has 8 neighbours at a mean 2.84 Å.", "nearest_atoms_Å": ["Sn 0.00 0.00 0.00", "Ta 1.69 1.69 -1.69", "Ta -1.69 -1.69 1.69", "Ta -1.69 -1.69 -1.69", "Ta -1.69 1.69 -1.69", "Ta 1.69 1.69 1.69", "Ta 1.69 -1.69 -1.69", "Ta 1.69 -1.69 1.69", "Ta -1.69 1.69 1.69"]}, "Bader_charges_and_volumes_in_PBEsol": "Sn -0.66 e and 21.0 Å³", "elastic_dipole_eV": {"PBEsol": [3.9, 3.9, 3.9, 0.0, 0.0, 0.0], "r²SCAN": [3.7, 3.7, 3.7, 0.0, 0.0, 0.0], "RPBE": [3.8, 3.8, 3.8, 0.0, 0.0, 0.0]}, "relaxation_volume_Å3": {"PBEsol": 3.0, "r²SCAN": 3.0, "RPBE": 3.3}, "slopes_of_the_formation_energy": {"meV_per_%_of_biaxial_strain": {"(1 1 0)": {"PBEsol": -37, "r²SCAN": -36, "RPBE": -38}}, "meV_per_%_of_strain_under_uniaxial_stress": {"[1 0 0]": {"PBEsol": -10, "r²SCAN": -9, "RPBE": -9}}}, "agreement_of_the_methods": "Each of the defect's volumes and slopes has 3 methods. Of the 3 that aren't close to zero, they agree on every sign, and their range is a median 10% of the largest size. A repeat with PBEsol in VASP gave no value of the relaxation volume of the defect. Its run didn't finish.", "series_in_PBEsol": {"hydrostatic_pressure": {"volume_change_%": [-1.5, 0.0, 1.5], "pressure_GPa": [3.18, 0.0, -3.0], "defect": {"change_in_formation_energy_meV": [58, 0, -59], "mean_distance_from_Sn_to_its_8_nearest_Ta_Å": [2.908, 2.927, 2.947]}}, "biaxial_strain_on_(1 1 0)": {"strain_%": [-2.0, -1.0, 0.0, 1.0, 2.0], "stress_GPa": [-6.45, -3.11, 0.0, 2.81, 5.25], "volume_change_per_unit_strain": 0.96, "defect": {"change_in_formation_energy_meV": [65, 35, 0, -39, -77], "mean_distance_from_Sn_to_its_8_nearest_Ta_Å": [2.901, 2.914, 2.927, 2.939, 2.949]}}, "uniaxial_stress_along_[1 0 0]": {"strain_%": [-1.0, 0.0, 1.0], "stress_GPa": [-1.66, 0.0, 1.61], "volume_change_per_unit_strain": 0.26, "defect": {"change_in_formation_energy_meV": [8, 0, -12], "mean_distance_from_Sn_to_its_8_nearest_Ta_Å": [2.924, 2.927, 2.93]}}}, "run_times": ["PBEsol relaxation, in our DFT code (128 atoms): 150 s on 32 vCPUs (AMD EPYC).", "PBEsol relaxation and search for lower states of the perfect supercell, in our DFT code (128 atoms): 123 s on 32 vCPUs (AMD EPYC).", "PBEsol relaxation and search for lower states, in our DFT code (128 atoms): 1,344 s on 32 vCPUs (Intel Xeon).", "PBEsol relaxations and searches for lower states under strain of the perfect supercell, in our DFT code, 3 runs (128 atoms): 315 to 1,614 s each on 32 vCPUs (AMD EPYC).", "PBEsol relaxations and searches for lower states under strain, in our DFT code, 3 runs (128 atoms): 1,413 to 2,914 s each on 32 vCPUs (AMD EPYC, AMD EPYC 9755).", "r²SCAN relaxation and search for lower states of the perfect supercell, in our DFT code (128 atoms): 304 s on 32 vCPUs (AMD EPYC).", "r²SCAN relaxation and search for lower states, in our DFT code (128 atoms): 1,825 s on 32 vCPUs (Intel Xeon).", "RPBE relaxation and search for lower states of the perfect supercell, in our DFT code (128 atoms): 116 s on 32 vCPUs (AMD EPYC).", "RPBE relaxation and search for lower states, in our DFT code (128 atoms): 547 s on 32 vCPUs (Intel Xeon)."]}